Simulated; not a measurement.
{"formula": "CrRu2Ir", "space_group": "P4/mmm", "property": "Mössbauer parameters", "of": {"nucleus": "99Ru"}, "method": {"name": "r²SCAN", "program": "dft", "known_error": "In our tests its isomer shifts missed 11 measured ones by 0.06 mm/s on average, of a range of 1.9."}, "notes": ["The parameters are for atoms at rest. Velocities are for the γ ray of 89.4 keV. The coupling is eQVzz, for the excited level's tabulated quadrupole moment Q of +231 mb (Stone, IAEA, INDC(NDS)-0833, 2021).", "The hyperfine field rests on the calculated magnetic order, leaves out its orbital and dipolar parts, which can be as large, and isn't given as a value. In our tests on two oxides, with parallel spins, it was 0.9 and 2.9 times the measured one.", "The isomer shift is against Ru metal, from the density at the nucleus by a straight line that is fitted to the measured shifts of 11 sites. Four of those are complex ions, which we calculated in salts of our own choice. We haven't compared this nucleus's calculated couplings with measured ones.", "Spin–orbit coupling is left out, which can move the gradients at and beside Ir. In our tests it moved some heavy elements' by next to nothing, and Bi's in Bi₂Se₃ by over half.", "The gradients are those of the magnetic state, whose order, uneven filling of the orbitals or slight distortion can give a site a gradient or an asymmetry that the structure's symmetry forbids.", "Where the asymmetry is near 1, the signs and Vzz's axis say little.", "The remaining notes are on the crystal's structure and ground state.", "r²SCAN puts the magnetic metals Cr, Fe and Co too low in energy beside many of their compounds, so one that has been made can seem unstable, most of all where that element is among its competing phases.", "The magnetic orders were compared without spin–orbit coupling, which is strong on Ru, and can change which is lowest.", "r²SCAN can give a metal moments that are too large, or that the real one lacks, and can choose the wrong order."], "structure": {"cell": {"a": 3.782, "c": 3.819}, "sites": [["Cr", "1a", 0, 0, 0], ["Ru", "2e", 0, 0.5, 0.5], ["Ir", "1c", 0.5, 0.5, 0]], "relaxed_in": "r²SCAN", "starting_structure": "a calculated one from the Alexandria database"}, "values": {"sites": {"Ru": {"isomer_shift_mm_per_s": -0.01, "quadrupole_coupling_mm_per_s": 0.16, "Vzz_1e21_V_per_m2": 2.05, "asymmetry": 0.88, "Vzz_axis": "at right angles to c", "contact_hyperfine_field_T": null}}}, "ground_state": {"method": "r²SCAN", "program": "dft", "energy_above_hull_meV_per_atom": 87, "magnetic_order": "ferrimagnetic"}, "notes_on_the_results": {"notes": ["At Ru the calculation gives a contact hyperfine field of −1.5 T, counted as positive along the crystal's net spin moment.", "By Löwdin's projections, Ru's d orbitals hold 7.23 electrons, and dxy + dx²−y² − (dxz + dyz)/2 − dz² is −0.05, with z along the axis of Vzz. These counts move charge from anions to cations, so they compare only between sites with like neighbours, and to about 0.03 electron. A positive imbalance makes Vzz more positive, but uneven p orbitals, which aren't counted, often outweigh it."]}, "run_times": {"this_property": ["r²SCAN single point with electric field gradients, 2 runs (4 atoms, spin-polarised): 20 s (6,750 k-points) and 44 s (17,640 k-points) on 16 vCPUs (AMD EPYC).", "r²SCAN single point (4 atoms, 3,920 k-points, spin-polarised): 40 s on 4 vCPUs (AMD EPYC).", "Together these used 20 vCPU-minutes."]}}